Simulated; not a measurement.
{"formula": "SrAuAl", "space_group": "P6_3/mmc", "property": "Mössbauer parameters", "of": {"nucleus": "197Au"}, "method": {"name": "r²SCAN", "program": "dft", "known_error": "Those of linear gold(I) were 11 to 38% too small, and those of square-planar gold(III) up to 1.9 mm/s off, most of all where the measured one is near zero."}, "notes": ["Spin–orbit coupling is left out, which can move the gradients at and beside Au. In our tests it moved some heavy elements' by next to nothing, and Bi's in Bi₂Se₃ by over half.", "The line was fitted to shifts from −1.47 to +2.45 mm/s, so one outside that range may be further off."], "caution": "The crystal's structure or ground state is in some doubt; see the notes after the results.", "values": {"sites": {"Au": {"isomer_shift_mm_per_s": null, "quadrupole_splitting_mm_per_s": 2.89, "Vzz_1e21_V_per_m2": 27.2, "asymmetry": 0, "Vzz_axis": "along c"}}}, "structure": {"cell": {"a": 4.476, "c": 9.007}, "sites": [["Sr", "2a", 0, 0, 0], ["Au", "2c", "1/3", "2/3", 0.25], ["Al", "2d", "1/3", "2/3", 0.75]], "relaxed_in": "r²SCAN", "starting_structure": "a calculated one from the Alexandria database"}, "ground_state": {"method": "r²SCAN", "program": "dft", "energy_above_hull_meV_per_atom": 61, "magnetic_order": "none"}, "notes_on_the_results": {"notes": ["The parameters are for atoms at rest. Velocities are for the γ ray of 77.3 keV. The splitting has the sign of eQVzz, for the ground level's tabulated quadrupole moment Q of +547 mb (Stone, IAEA, INDC(NDS)-0833, 2021).", "At Au the isomer shift comes out as +5.75 mm/s.", "By Löwdin's projections in the DFT code, Au's d orbitals hold 9.60 electrons, and dxy + dx²−y² − (dxz + dyz)/2 − dz² is −0.06, with z along the axis of Vzz. These counts move charge from anions to cations, so they compare only between sites with like neighbours, and to about 0.03 electron. A positive imbalance makes Vzz more positive, but uneven p orbitals, which aren't counted, often outweigh it.", "The isomer shift is against a source in Pt, from the density at the nucleus by a straight line that is fitted to the measured shifts of 12 sites. It misses those by nearly a fifth of their range, so the shift isn't given as a value.", "The remaining notes are on the crystal's structure and ground state.", "The crystal lies 61 meV per atom above another structure of this formula, one from Alexandria in space group P2_13."]}, "run_times": {"this_property": ["r²SCAN single point with electric field gradients (6 atoms, 2,916 k-points): 37 s on 4 vCPUs (Intel Xeon).", "r²SCAN single point with electric field gradients on a coarser k-mesh as a check (6 atoms, 1,372 k-points): 12 s on 4 vCPUs (Intel Xeon).", "r²SCAN single point (6 atoms, 726 k-points): 13 s on 4 vCPUs (Intel Xeon).", "Together these used 4.1 vCPU-minutes."]}}